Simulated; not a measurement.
{"material": "amorphous Ge₃₀Sn₆As₅Te₅₉", "family": "selector and phase-change alloys", "design": {"base": "Te", "second": "Sn", "second_percent": 6, "third": "As", "third_percent": 5, "fourth": "Ge", "fourth_percent": 30}, "nominal_atomic_percent": {"As": 5.0, "Ge": 30.0, "Sn": 6.0, "Te": 59.0}, "method": "One cell of this glass, which learned potentials quenched from the melt and DFT then relaxed. One cell's values scatter about the glass's. The melts were cooled under a load, which was chosen to bring six trial glasses near their measured densities. So fast a quench leaves more disorder than a real glass has, and the composition may really crystallise or unmix. The cells were relaxed in r²SCAN+rVV10 at one k-point, without spin, first by VASP and then more tightly by our DFT code, which moved this cell's atoms by up to 0.94 Å. The density, the neighbours, the spectrum and HSE06's levels are our DFT code's, of the cells as it left them. The moduli, the formation energy and any dielectric constant are VASP's, of the cells as VASP had left them. A cell counts as relaxed if no force is over 0.15 eV/Å. A learned potential proposes how the ions follow a strain or a field, and directions in which it slides are pinned. That can leave one cell's modulus a fifth too high. The moduli are Voigt's averages, an upper bound. Neighbours are counted within 0.4 Å of the sum of their covalent radii but not across four-membered rings, and their means are over the atoms. The mean bond length averages each kind of bond's median. The formation energy is from the elements' crystals and molecules, whose runs had their own cutoff and k-meshes, with no correction. The electrons' responses are plain r²SCAN's. The spectrum is our DFT code's, of independent electrons on a 2×2×2 mesh, with the empty bands raised by HSE06's shift. Tauc's line is fitted where α is 100,000 to 400,000 per cm. The index is at 1550 nm, from that spectrum alone. The index leaves out the defects' absorption, below the Tauc gap or under 0.25 eV in r²SCAN. A nearly gapless cell's index can be a fifth from the others'. In plain r²SCAN this cell's gap is 0.27 eV at Γ, but it has none on the spectrum's mesh, so a gap at Γ overstates its band gap.", "check_against_measurements": {"summary": "Against measurements on chalcogenide films and glasses, this method's mean error, and its root-mean-square error in a change, were: density 3% low and 4% (32 cases, and 1 with no value); Young's modulus 14% low and 20% (32 cases); index 7% high and 11% (18 cases); dielectric constant κ 4% high and 24% (8 cases, and 2 with no value); Tauc gap 22% low and 29% (27 cases). Over amorphous materials of all sorts, they were 1% high and 2% for 50 bond lengths, and 1% high and 13% for 53 coordination numbers. Between like materials the Tauc gap did no better than predicting no change. There were too few cases to judge dielectric constant κ. No formation energy or thermal conductivity was compared. The check didn't have our DFT code's relaxation, spectra and levels, so the errors with those are untested.", "properties": {"density": {"bar": "met", "least_change_taken_as_resolved": "10%"}, "Young's modulus": {"bar": "missed, with an error in a change of 20%, against a bar of 13% and 44% for predicting no change", "least_change_taken_as_resolved": "22%"}, "refractive index": {"bar": "missed, with an error in a change of 11%, against a bar of 3.5% and 22% for predicting no change", "least_change_taken_as_resolved": "13%"}, "mean bond length": {"bar": "missed, with an error in a change of 2.7% among films, against a bar of 2% and 22% for predicting no change", "least_change_taken_as_resolved": "4%"}, "mean coordination number": {"bar": "missed, with an error in a change of 13% (15% among films), against a bar of 10% and 69% for predicting no change", "least_change_taken_as_resolved": "17%"}}, "failed": {"Tauc gap, between like materials": "an error in a change of 29%, against a bar of 9% and 24% for predicting no change"}}, "atoms_in_the_cell": {"As": 4, "Ge": 30, "Sn": 6, "Te": 58}, "density_g_per_cm3": 5.491, "youngs_modulus_gpa": null, "mean_coordination": 2.816, "mean_bond_length_angstrom": 2.712, "formation_energy_ev_per_atom": 0.037, "refractive_index": 4.298, "tauc_gap_ev": 0.49, "bulk_modulus_gpa": null, "shear_modulus_gpa": null, "hse06_gap_between_levels_at_gamma_ev": 0.383, "failures": ["It gave no response to a field. As VASP had left it, its gap in r²SCAN is under 0.25 eV, which is too narrow for a finite field."], "structure_from_the_learned_potential": {"cubic_cell_side_angstrom": 14.716, "positions_angstrom": {"As": [[4.365, 7.319, 13.251], [0.506, 11.123, 11.333], [6.309, 8.889, 5.372], [7.364, 5.406, 14.71]], "Ge": [[12.513, 9.875, 2.121], [12.031, 12.76, 12.61], [10.558, 5.102, 10.014], [6.85, 1.26, 7.161], [5.764, 13.792, 4.124], [9.278, 7.41, 7.684], [13.46, 4.74, 2.8], [4.444, 1.515, 6.619], [10.031, 11.23, 7.131], [10.341, 2.913, 0.843], [12.885, 14.237, 14.492], [4.901, 7.376, 6.713], [1.786, 6.12, 5.777], [1.329, 5.727, 0.277], [5.223, 11.995, 7.598], [6.891, 0.943, 13.659], [10.696, 11.452, 1.679], [2.515, 4.97, 2.381], [0.6, 1.417, 12.807], [7.382, 2.297, 9.399], [5.901, 11.26, 13.066], [8.053, 1.865, 1.208], [5.037, 13.542, 1.659], [13.772, 10.572, 9.345], [1.11, 1.485, 5.36], [3.94, 3.76, 7.398], [8.627, 13.558, 10.175], [9.888, 8.765, 4.246], [1.434, 8.847, 11.824], [13.789, 12.424, 5.183]], "Sn": [[13.318, 4.503, 7.463], [5.536, 10.154, 2.356], [11.355, 1.594, 11.286], [0.961, 1.624, 9.22], [4.032, 3.46, 0.427], [12.535, 14.05, 8.196]], "Te": [[4.288, 1.367, 4.053], [9.872, 10.719, 14.012], [6.415, 6.877, 8.838], [6.278, 8.913, 14.201], [11.324, 13.139, 5.606], [10.179, 4.782, 7.46], [8.828, 11.04, 3.482], [2.136, 8.315, 14.37], [0.782, 14.308, 0.038], [11.126, 3.681, 3.229], [6.307, 0.237, 10.625], [7.056, 4.076, 2.231], [0.345, 11.923, 7.467], [2.603, 14.652, 7.461], [4.506, 7.452, 2.635], [3.759, 8.19, 10.82], [11.164, 7.683, 2.291], [9.92, 5.087, 14.066], [7.481, 13.469, 6.906], [13.304, 1.796, 6.386], [8.896, 3.551, 11.374], [6.046, 3.768, 13.098], [13.868, 10.2, 14.662], [7.13, 12.802, 0.158], [3.24, 11.65, 1.312], [5.342, 4.194, 9.556], [7.313, 11.111, 10.952], [0.575, 14.044, 3.87], [1.963, 4.111, 13.074], [11.534, 13.88, 1.99], [3.341, 11.876, 13.015], [2.577, 8.293, 7.303], [1.63, 4.39, 8.405], [2.661, 11.901, 10.094], [4.288, 0.608, 14.523], [10.211, 1.012, 8.695], [12.881, 4.03, 10.615], [13.467, 6.025, 0.503], [14.253, 10.157, 4.002], [7.073, 9.775, 7.765], [8.524, 0.514, 3.43], [12.519, 2.18, 14.216], [4.687, 5.158, 5.342], [8.223, 2.519, 5.338], [13.667, 6.276, 4.948], [11.966, 8.965, 13.01], [1.807, 7.461, 3.404], [4.184, 11.672, 5.091], [11.277, 11.456, 9.57], [13.659, 14.447, 11.081], [0.649, 3.013, 2.668], [11.365, 8.968, 6.44], [9.935, 7.537, 10.519], [14.275, 7.081, 11.404], [2.822, 1.165, 11.377], [9.78, 14.284, 12.624], [8.07, 6.98, 4.803], [13.843, 7.977, 8.805]]}}, "structure_relaxed_by_dft": {"cubic_cell_side_angstrom": 14.741, "positions_angstrom": {"As": [[4.345, 7.3, 13.485], [0.538, 11.122, 11.433], [6.323, 8.892, 5.447], [7.528, 5.459, 0.022]], "Ge": [[12.622, 9.993, 2.235], [11.808, 12.656, 12.713], [10.655, 4.932, 9.946], [6.888, 1.165, 7.076], [5.641, 13.919, 3.929], [9.384, 7.48, 7.794], [13.455, 4.734, 2.799], [4.486, 1.48, 6.519], [10.194, 11.209, 7.236], [10.372, 2.79, 0.689], [12.779, 14.154, 14.596], [4.897, 7.314, 6.74], [1.787, 5.928, 5.663], [1.422, 5.784, 0.367], [5.152, 11.942, 7.614], [6.724, 0.993, 13.413], [10.816, 11.622, 1.946], [2.598, 4.993, 2.5], [0.297, 0.951, 12.654], [7.297, 2.187, 9.369], [5.891, 11.162, 13.165], [7.999, 1.863, 1.1], [4.939, 13.807, 1.473], [13.838, 10.616, 9.418], [0.912, 1.887, 5.203], [3.951, 3.695, 7.373], [8.47, 13.436, 10.205], [9.961, 8.856, 4.329], [1.429, 8.842, 12.073], [13.958, 12.463, 5.34]], "Sn": [[13.248, 4.565, 7.394], [5.424, 10.542, 2.893], [11.316, 1.469, 11.252], [0.962, 1.337, 8.896], [3.953, 3.502, 0.271], [12.911, 0.101, 7.804]], "Te": [[4.252, 1.479, 3.946], [9.934, 10.86, 14.301], [6.476, 6.976, 8.864], [6.345, 8.828, 14.29], [11.497, 13.184, 5.763], [10.17, 4.847, 7.358], [8.928, 11.195, 3.724], [2.156, 8.362, 14.623], [0.676, 14.158, 14.726], [10.964, 3.981, 3.001], [6.13, 0.13, 10.655], [7.32, 4.134, 2.268], [0.484, 11.978, 7.605], [3.095, 14.455, 7.703], [4.501, 7.769, 2.724], [3.716, 8.09, 11.056], [11.208, 7.811, 2.328], [9.995, 4.956, 13.896], [7.409, 13.36, 6.901], [12.985, 2.226, 5.734], [8.882, 3.462, 11.29], [6.055, 4.0, 13.116], [13.88, 10.304, 14.728], [7.021, 12.97, 0.036], [3.201, 11.856, 1.363], [5.359, 4.146, 9.518], [7.401, 11.054, 11.088], [0.713, 14.164, 4.074], [1.933, 4.268, 13.093], [11.698, 14.065, 2.211], [3.351, 11.812, 13.041], [2.502, 7.961, 7.402], [1.586, 4.153, 8.378], [2.708, 11.667, 10.119], [4.086, 0.708, 14.245], [10.322, 1.055, 8.621], [13.001, 3.736, 10.405], [13.584, 6.081, 0.553], [14.522, 10.33, 3.95], [7.091, 9.78, 7.871], [8.276, 0.38, 3.318], [12.685, 2.075, 14.243], [4.805, 5.1, 5.354], [8.475, 2.304, 5.329], [13.736, 6.316, 4.939], [11.988, 9.061, 13.13], [1.802, 7.536, 3.462], [3.917, 11.604, 5.209], [11.296, 11.283, 9.665], [13.512, 14.263, 11.005], [0.659, 2.988, 2.597], [11.525, 8.964, 6.463], [10.28, 7.41, 10.472], [14.176, 7.172, 11.579], [2.479, 1.251, 11.304], [9.651, 14.277, 12.615], [8.12, 7.064, 4.853], [14.05, 8.011, 8.948]]}}, "structure_as_vasp_had_left_it": {"cubic_cell_side_angstrom": 14.759, "positions_angstrom": {"As": [[4.378, 7.297, 13.351], [0.534, 11.192, 11.399], [6.352, 8.927, 5.476], [7.441, 5.455, 0.069]], "Ge": [[12.591, 9.918, 2.132], [12.046, 12.815, 12.631], [10.601, 5.044, 9.917], [6.845, 1.166, 7.145], [5.736, 13.862, 4.094], [9.383, 7.48, 7.72], [13.549, 4.697, 2.817], [4.432, 1.478, 6.591], [10.097, 11.185, 7.1], [10.371, 2.89, 0.824], [12.899, 14.283, 14.561], [4.895, 7.365, 6.736], [1.773, 6.087, 5.674], [1.371, 5.682, 0.338], [5.285, 11.972, 7.758], [6.911, 0.981, 13.593], [10.799, 11.546, 1.741], [2.613, 4.986, 2.464], [0.669, 1.297, 12.718], [7.195, 2.221, 9.42], [5.91, 11.162, 13.163], [8.05, 1.886, 1.199], [5.028, 13.729, 1.61], [13.818, 10.645, 9.41], [1.166, 1.55, 5.374], [3.938, 3.748, 7.345], [8.647, 13.539, 10.133], [9.942, 8.846, 4.243], [1.45, 8.905, 11.969], [13.876, 12.437, 5.258]], "Sn": [[13.35, 4.424, 7.46], [5.333, 10.59, 3.003], [11.299, 1.605, 11.31], [0.886, 1.687, 9.227], [3.971, 3.431, 0.338], [12.53, 14.107, 8.208]], "Te": [[4.276, 1.391, 4.01], [9.952, 10.824, 14.102], [6.434, 6.924, 8.883], [6.343, 8.803, 14.266], [11.385, 13.135, 5.62], [10.28, 4.873, 7.317], [8.862, 11.111, 3.484], [2.139, 8.265, 14.492], [0.777, 14.426, 0.007], [11.25, 3.565, 3.227], [6.239, 0.096, 10.681], [7.233, 4.129, 2.311], [0.41, 11.952, 7.523], [2.519, 14.732, 7.479], [4.471, 7.819, 2.722], [3.754, 8.205, 10.95], [11.174, 7.736, 2.268], [9.956, 5.065, 14.108], [7.545, 13.414, 6.998], [13.34, 1.805, 6.316], [8.825, 3.528, 11.206], [6.066, 3.883, 13.178], [13.93, 10.232, 14.699], [7.079, 12.884, 0.11], [3.188, 11.869, 1.353], [5.281, 4.18, 9.565], [7.365, 11.141, 11.053], [0.57, 14.098, 3.94], [1.854, 4.023, 13.125], [11.59, 14.015, 2.042], [3.363, 11.833, 13.063], [2.539, 8.238, 7.246], [1.611, 4.427, 8.326], [2.702, 11.789, 10.097], [4.275, 0.639, 14.396], [10.228, 0.993, 8.707], [12.938, 3.914, 10.467], [13.558, 6.044, 0.553], [14.448, 10.283, 3.896], [7.111, 9.775, 7.922], [8.425, 0.469, 3.43], [12.556, 2.164, 14.249], [4.766, 5.16, 5.325], [8.33, 2.43, 5.41], [13.736, 6.243, 5.007], [12.046, 9.073, 13.01], [1.755, 7.546, 3.366], [3.941, 11.729, 5.363], [11.254, 11.467, 9.541], [13.655, 14.552, 11.094], [0.744, 3.019, 2.612], [11.499, 8.96, 6.405], [10.14, 7.502, 10.467], [14.295, 7.161, 11.491], [2.861, 1.158, 11.295], [9.784, 14.282, 12.614], [8.095, 7.076, 4.817], [13.943, 8.057, 8.891]]}}, "notes_on_the_results": {"why_null": "Values of youngs_modulus_gpa, bulk_modulus_gpa and shear_modulus_gpa that aren't known to be sound are left out."}, "run_times": ["melt and quench on a learned NEP in LAMMPS, and an anneal on PET-MAD-S 1.6, 6 runs (98 to 102 atoms): 626 to 1,014 s each on 4 vCPUs (Intel Xeon).", "r²SCAN+rVV10 relaxation in our DFT code, 5 runs (98 to 102 atoms): 110 to 338 s each on 8 vCPUs (AMD EPYC, Intel Xeon).", "r²SCAN optical spectrum and HSE06 levels in our DFT code, 5 runs (98 to 102 atoms): 164 to 427 s each on 16 vCPUs (AMD EPYC, Intel Xeon)."]}